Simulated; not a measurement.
{"formula": "Tl3AuO6", "space_group": "P-1", "property": "Mössbauer parameters", "of": {"nucleus": "197Au"}, "method": {"name": "r²SCAN", "program": "dft", "known_error": "Those of linear gold(I) were 11 to 38% too small, and those of square-planar gold(III) up to 1.9 mm/s off, most of all where the measured one is near zero."}, "notes": ["Spin–orbit coupling is left out, which can move the gradients at and beside Tl and Au. In our tests it moved some heavy elements' by next to nothing, and Bi's in Bi₂Se₃ by over half."], "caution": "The crystal's structure or ground state is in some doubt; see the notes after the results.", "structure": {"cell": {"a": 3.526, "b": 5.57, "c": 7.13, "alpha": 89.91, "beta": 101.6, "gamma": 90.67}, "sites": [["Tl", "1a", 0, 0, 0], ["Tl", "2i", 0.3749, 0.475, 0.7321], ["Au", "1b", 0, 0, 0.5], ["O", "2i", 0.1127, 0.8083, 0.282], ["O", "2i", 0.186, 0.3152, 0.4161], ["O", "2i", 0.4752, 0.7451, 0.9582]], "relaxed_in": "r²SCAN", "starting_structure": "a calculated one, made by putting other elements into a structure from the Materials Project or the Crystallography Open Database and relaxing it with the learned potential PET-OMat"}, "values": {"sites": {"Au": {"isomer_shift_mm_per_s": null, "quadrupole_splitting_mm_per_s": 1.11, "Vzz_1e21_V_per_m2": 9.97, "asymmetry": 0.53, "Vzz_axis": "at 88° to its shortest bond (to O)"}}}, "ground_state": {"method": "r²SCAN", "program": "dft", "energy_above_hull_meV_per_atom": 24, "magnetic_order": "none"}, "notes_on_the_results": {"notes": ["The parameters are for atoms at rest. Velocities are for the γ ray of 77.3 keV. The splitting has the sign of eQVzz, for the ground level's tabulated quadrupole moment Q of +547 mb (Stone, IAEA, INDC(NDS)-0833, 2021).", "At Au the isomer shift comes out as +1.29 mm/s.", "By Löwdin's projections in the DFT code, Au's d orbitals hold 9.00 electrons, and dxy + dx²−y² − (dxz + dyz)/2 − dz² is −0.70, with z along the axis of Vzz. These counts move charge from anions to cations, so they compare only between sites with like neighbours, and to about 0.03 electron. A positive imbalance makes Vzz more positive, but uneven p orbitals, which aren't counted, often outweigh it.", "The isomer shift is against a source in Pt, from the density at the nucleus by a straight line that is fitted to the measured shifts of 12 sites. It misses those by nearly a fifth of their range, so the shift isn't given as a value.", "The remaining notes are on the crystal's structure and ground state.", "The ground state's bands, in r²SCAN, touch or overlap only slightly, and that functional can close a real gap."]}, "run_times": {"this_property": ["r²SCAN single point with electric field gradients (10 atoms, 2,916 k-points): 73 s on 16 vCPUs (Intel Xeon).", "r²SCAN single point with electric field gradients on a coarser k-mesh as a check (10 atoms, 1,372 k-points): 68 s on 4 vCPUs (Intel Xeon).", "r²SCAN single point (10 atoms, 700 k-points): 22 s on 16 vCPUs (Intel Xeon).", "Together these used 30 vCPU-minutes."]}}